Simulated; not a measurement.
{"formula": "MgIn4", "space_group": "I4/m", "property": "Bader charges", "method": {"name": "r²SCAN, with Bader's analysis of the density", "program": "our DFT code", "known_error": "In our tests on over 100 crystals, our DFT code's and VASP's mean charges of an element differed by 0.01 e in the median, and by about 0.3 e at most, in perchlorates, where our DFT code's match a calculation with all the electrons."}, "notes": ["A Bader charge is not an oxidation state: in a salt it's usually smaller, and in an alloy it also counts how the atoms share the space.", "Our own script averages the atoms' charges, and gives any maximum of the density on a bond between two like atoms of a non-metal or metalloid to those atoms.", "Electrons between the atoms, as in an electride, count as an atom's unless the density has a maximum there."], "structure": {"cell": {"a": 7.42, "c": 4.503}, "sites": [["Mg", "2a", 0, 0, 0], ["In", "8h", 0.2016, 0.3958, 0]], "relaxed_in": "r²SCAN", "starting_structure": "a calculated one from the Alexandria database"}, "values": {"mean_charges_e": {"Mg": 1.39, "In": -0.35}, "mean_basin_volumes_Å3": {"Mg": 9.0, "In": 28.8}}, "ground_state": {"method": "r²SCAN", "program": "our DFT code", "energy_above_hull_meV_per_atom": 27, "magnetic_order": "none"}, "run_times": {"this_property": ["Our DFT code, r²SCAN single point with Bader charges (5 atoms, 768 k-points): 13 s on 4 vCPUs (AMD EPYC)."]}}